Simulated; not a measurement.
{"formula": "Ti2SnC", "space_group": "P6_3/mmc", "property": "relaxed structure and ground state", "method": {"name": "PBEsol", "program": "dft", "in_general": "The crystal is relaxed with density functional theory in a plane-wave PAW code, using PBEsol, a GGA functional, with spin. DFT starts from a learned potential's guess (PET-MAD or PET-OMat) where that lies near the starting structure, and from the starting structure too where the guess goes far. A few collinear magnetic orders are tried wherever a moment survives, and the relaxation keeps the starting symmetry unless such an order lowers it. All this is at 0 K, for perfectly ordered crystals, without zero-point energy, spin–orbit coupling, a Hubbard U or long-range dispersion forces."}, "structure": {"cell": {"a": 3.138, "c": 13.646}, "sites": [["Ti", "4f", "1/3", "2/3", 0.581], ["Sn", "2c", "1/3", "2/3", 0.25], ["C", "2a", 0, 0, 0]], "relaxed_in": "PBEsol", "starting_structure": "a calculated one from the Materials Project", "before_relaxation": {"space_group": "P6_3/mmc", "cell": {"a": 3.17, "c": 13.695}, "sites": [["Ti", "4f", "1/3", "2/3", 0.5813], ["Sn", "2c", "1/3", "2/3", 0.25], ["C", "2a", 0, 0, 0]]}}, "values": {"volume_Å3_per_atom": 14.54, "density_g_per_cm3": 6.46, "formation_energy_eV_per_atom": -0.81, "band_gap_eV": 0.0, "magnetic_order": "none"}, "notes_on_the_results": {"notes": ["Relaxed Ti₂SnC: space group P6_3/mmc, 8 atoms in the primitive cell, 14.54 Å³ per atom, 6.46 g/cm³", "Neighbours: Ti has 3 C at 2.12 Å, 9 Ti (3 at 2.86 and 6 at 3.14 Å) and 3 Sn at 2.93 Å. Sn has 6 Ti at 2.93 Å and 6 Sn at 3.14 Å [anticuboctahedron]. C has 6 Ti at 2.12 Å [CTi₆ octahedron, angles 85 to 95°].", "Formation energy: −0.810 eV per atom, from ω-Ti (space group P6/mmm; PBEsol puts this form 14 meV per atom lower than hcp Ti), white Sn (space group I4_1/amd; PBEsol puts this form 26 meV per atom lower than grey Sn) and graphite (space group P6_3/mmc).", "Magnetism: no moments. No lower state came from starting with parallel spins.", "Band gap (PBEsol): none, so it is a metal. The density of states at the Fermi level, averaged over about 0.1 eV, is 0.45 per eV per atom."]}, "run_times": {"this_calculation": ["PBEsol single point, 5 runs (8 atoms): from 4 s (363 k-points, spin-polarised, light settings) to 10 s (1,024 k-points) on 4 vCPUs, summing to 34 s.", "PBEsol relaxation, 2 runs (8 atoms): 11 s (432 k-points, 6 steps) and 17 s (1,024 k-points, 5 steps) on 4 vCPUs.", "PBEsol single point with band energies (8 atoms, 441 k-points, bands at 164 k-points): 12 s on 4 vCPUs (Intel Xeon).", "Together these used 4.9 vCPU-minutes."]}}